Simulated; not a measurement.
{"material": "NiSb₂ on Si(111)", "family": "metallic compounds on silicon and germanium", "design": {"semiconductor": "Si", "face": "(111)", "contact": "NiSb2"}, "name": "NiSb₂ on Si(111)", "semiconductor": "Si", "semiconductor_face": "(111)", "contact": "NiSb2", "contact_structure": "relaxed from COD 9012553", "contact_space_group": "Pnnm", "spin": "none, so any magnetic order is left out", "terminating_element": null, "segregated_element": null, "method": "Periodic cells of alternating semiconductor and contact, each with two interfaces and its own orientation of the contact, which takes the strain. The learned potential PET-MAD chose each cell's endings and arrangement. Our DFT code then relaxed all but the semiconductor's middle in r²SCAN (PAW, 480 eV). A barrier joins r²SCAN's Fermi level to the bulk's HSE06 band edges through the electrostatic potential in that middle, with spin–orbit coupling in the valence edge. It and the interface energy are means of the cell's two interfaces. The interface energy is against the bulk semiconductor and the strained contact, whose strain energy is the learned potential's, at the chemical potentials given, which are in the middle of any range that is left free, and against the pure element for any added atoms. That with no reservoir has each cell at the potentials that favour it least, of those that the two crystals allow. A relaxation has settled once its forces are under 0.12 eV/Å and the next step promises under 0.03 eV, or once they are under 0.35 eV/Å and two steps have gained under 0.03 eV.", "check_against_measurements": {"summary": "This method failed its comparison with measurements on such contacts. Against published barriers of 12 compound contacts on Si and Ge, half of them sputtered nitrides and most with one reading, it was 0.30 eV off (root mean square). The difference between two contacts was 0.36 eV off, which is worse than the 0.26 eV of predicting none, and had the right sign in only 7 of 18 pairs that differ by 0.2 eV or more. Three of the nitrides, including the worst miss, had an amorphous layer at the interface, which the calculation lacks, but it fails without them too. SiGe and interface energies are unchecked. So these values are this method's, and aren't known to be a real contact's.", "properties": {}}, "notes": ["with one cell, the barrier is that of the arrangement found, and another search could give a different one", "every interface is clean and at 0 K; the search lets the outer 3 to 4 Å of each crystal mix, which for a reactive metal can take up most or all of the contact, as that may be only 11 Å thick", "the search is short and can miss the lowest arrangement, and the barriers have no image lowering or band bending", "the k-mesh is shifted to leave out the zone's centre, so states at a band's very edge aren't sampled; a negative barrier means that the Fermi level lies in the band, and its size is rough", "VASP supplied the band edges' small steps from the k-mesh to the true extrema, and the spin–orbit shift"], "electron_barrier_eV": 0.54, "hole_barrier_eV": 0.58, "hse06_band_gap_eV": 1.12, "interface_energy_J_per_m2": 0.4, "interface_energy_with_no_reservoir_J_per_m2": 0.58, "values_are": "means over the cells", "cells_without_a_result": 0, "barrier_standard_error_eV": 0.14, "barrier_standard_error_is": "from the 0.14 eV by which such a contact's cells usually scatter", "chemical_potentials_against_the_elements_eV": {"Si": 0.0, "Ni": -0.29, "Sb": -0.15}, "cells": [{"contact_face": "(100)", "contact_strains_percent": [5.6, -0.6], "area_angstrom2": 51.3, "formula": "Ni16Sb24Si64", "electron_barrier_eV": 0.54, "hole_barrier_eV": 0.58, "interface_energy_J_per_m2": 0.4, "rough_electron_barriers_at_the_semiconductors_upper_and_lower_faces_from_the_field_in_its_middle_eV": [0.65, 0.43], "k_mesh": [4, 4, 1], "largest_force_eV_per_angstrom": 0.049, "relaxation_settled": true, "thickest_mixed_layer_angstrom": 0.1, "contact_atoms": 40, "contact_atoms_over_3.6_angstrom_from_the_semiconductors": 26, "structure_from_the_learned_potential": {"lattice_angstrom": [[7.693, 0.0, 0.0], [-3.846, 6.662, 0.0], [-2.81, 2.831, 40.658]], "species": ["Ni", "Ni", "Sb", "Sb", "Sb", "Sb", "Ni", "Ni", "Si", "Si", "Si", "Si", "Ni", "Ni", "Si", "Si", "Si", "Si", "Si", "Si", "Si", "Si", "Si", "Si", "Si", "Si", "Si", "Si", "Si", "Si", "Si", "Si", "Si", "Si", "Si", "Si", "Si", "Si", "Si", "Si", "Si", "Si", "Si", "Si", "Si", "Si", "Si", "Si", "Si", "Si", "Si", "Si", "Si", "Si", "Si", "Si", "Si", "Si", "Si", "Si", "Si", "Si", "Si", "Si", "Si", "Si", "Si", "Si", "Si", "Si", "Si", "Si", "Si", "Si", "Ni", "Ni", "Sb", "Sb", "Sb", "Sb", "Ni", "Ni", "Sb", "Sb", "Sb", "Sb", "Ni", "Ni", "Sb", "Sb", "Sb", "Sb", "Ni", "Ni", "Sb", "Sb", "Sb", "Sb", "Ni", "Ni", "Sb", "Sb", "Sb", "Sb"], "cartesian_positions_angstrom": [[2.085, 3.422, -15.338], [4.008, 0.091, -15.338], [6.02, 1.252, -14.23], [4.097, 4.583, -14.23], [0.372, 4.655, -13.848], [2.295, 1.324, -13.849], [-1.662, 3.479, -12.793], [0.261, 0.148, -12.793], [1.772, 5.461, -11.729], [3.695, 2.13, -11.729], [-1.834, 5.604, -11.716], [0.09, 2.273, -11.716], [5.777, 1.112, -11.574], [3.854, 4.443, -11.574], [1.92, 3.328, -10.611], [-0.003, 6.659, -10.611], [5.658, 3.265, -10.548], [3.735, 6.596, -10.548], [1.933, 3.335, -8.262], [0.01, 6.666, -8.261], [-3.832, 6.67, -8.222], [-1.909, 3.339, -8.222], [1.942, 1.12, -7.463], [5.776, 1.113, -7.461], [0.019, 4.451, -7.463], [3.853, 4.444, -7.461], [1.923, 1.11, -5.104], [0.0, 4.442, -5.104], [5.77, 1.11, -5.104], [3.846, 4.442, -5.104], [3.846, 2.221, -4.318], [1.923, 5.552, -4.318], [0.0, 2.221, -4.318], [-1.923, 5.552, -4.318], [3.846, 2.221, -1.963], [1.923, 5.552, -1.963], [0.0, 2.221, -1.963], [-1.923, 5.552, -1.963], [-1.923, 3.331, -1.178], [-3.846, 6.662, -1.178], [1.923, 3.331, -1.178], [0.0, 6.662, -1.178], [-1.923, 3.331, 1.178], [-3.846, 6.662, 1.178], [1.923, 3.331, 1.178], [0.0, 6.662, 1.178], [0.0, 4.442, 1.963], [1.923, 1.11, 1.963], [3.846, 4.442, 1.963], [5.77, 1.11, 1.963], [0.0, 4.442, 4.318], [1.923, 1.11, 4.318], [3.846, 4.442, 4.318], [5.77, 1.11, 4.318], [1.923, 5.552, 5.104], [3.846, 2.221, 5.104], [-1.923, 5.552, 5.104], [0.0, 2.221, 5.104], [1.92, 5.552, 7.447], [3.843, 2.222, 7.447], [-0.031, 2.203, 7.482], [-1.954, 5.534, 7.482], [-0.011, 6.658, 8.177], [1.912, 3.327, 8.177], [5.745, 3.317, 8.322], [3.822, 6.648, 8.322], [3.872, 0.021, 10.495], [1.949, 3.352, 10.495], [0.066, 0.043, 10.714], [-1.858, 3.374, 10.714], [0.09, 4.5, 11.312], [2.014, 1.169, 11.312], [3.774, 4.403, 11.528], [5.698, 1.072, 11.528], [3.092, 6.228, 12.802], [5.015, 2.897, 12.802], [2.926, 1.695, 13.699], [1.002, 5.026, 13.699], [-0.876, 1.718, 14.149], [-2.799, 5.049, 14.149], [1.186, 2.913, 15.165], [-0.737, 6.244, 15.165], [3.246, 4.102, 16.314], [5.17, 0.771, 16.314], [-0.581, 4.113, 16.635], [1.343, 0.782, 16.635], [3.12, 6.25, 17.737], [5.043, 2.918, 17.737], [1.059, 5.061, 18.833], [2.982, 1.729, 18.833], [-0.864, 1.729, 19.17], [-2.788, 5.06, 19.17], [1.196, 2.92, 20.266], [-0.728, 6.251, 20.266], [3.261, 4.112, 21.37], [5.184, 0.781, 21.37], [-0.591, 4.108, 21.706], [1.332, 0.777, 21.706], [3.125, 6.254, 22.818], [5.048, 2.923, 22.818], [1.06, 5.062, 23.885], [2.983, 1.731, 23.885], [-0.853, 1.737, 24.239], [-2.776, 5.068, 24.239]]}, "structure_relaxed_in_r2scan": {"lattice_angstrom": [[7.693, 0.0, 0.0], [-3.846, 6.662, 0.0], [-2.787, 2.845, 40.703]], "species": ["Ni", "Ni", "Sb", "Sb", "Sb", "Sb", "Ni", "Ni", "Si", "Si", "Si", "Si", "Ni", "Ni", "Si", "Si", "Si", "Si", "Si", "Si", "Si", "Si", "Si", "Si", "Si", "Si", "Si", "Si", "Si", "Si", "Si", "Si", "Si", "Si", "Si", "Si", "Si", "Si", "Si", "Si", "Si", "Si", "Si", "Si", "Si", "Si", "Si", "Si", "Si", "Si", "Si", "Si", "Si", "Si", "Si", "Si", "Si", "Si", "Si", "Si", "Si", "Si", "Si", "Si", "Si", "Si", "Si", "Si", "Si", "Si", "Si", "Si", "Si", "Si", "Ni", "Ni", "Sb", "Sb", "Sb", "Sb", "Ni", "Ni", "Sb", "Sb", "Sb", "Sb", "Ni", "Ni", "Sb", "Sb", "Sb", "Sb", "Ni", "Ni", "Sb", "Sb", "Sb", "Sb", "Ni", "Ni", "Sb", "Sb", "Sb", "Sb"], "cartesian_positions_angstrom": [[2.06, 3.415, -15.342], [3.983, 0.084, -15.342], [5.996, 1.217, -14.222], [4.073, 4.548, -14.222], [0.382, 4.665, -13.833], [2.306, 1.334, -13.833], [-1.673, 3.467, -12.807], [0.251, 0.136, -12.807], [1.785, 5.464, -11.696], [3.708, 2.132, -11.696], [-1.852, 5.598, -11.719], [0.071, 2.267, -11.719], [5.783, 1.109, -11.576], [3.86, 4.44, -11.576], [1.919, 3.299, -10.616], [-0.004, 6.63, -10.616], [5.683, 3.259, -10.559], [3.759, 6.59, -10.559], [1.928, 3.337, -8.263], [0.005, 6.668, -8.263], [-3.828, 6.675, -8.232], [-1.905, 3.344, -8.232], [1.94, 1.123, -7.46], [5.773, 1.115, -7.466], [0.016, 4.454, -7.46], [3.85, 4.446, -7.466], [1.923, 1.11, -5.104], [0.0, 4.442, -5.104], [5.77, 1.11, -5.104], [3.846, 4.442, -5.104], [3.846, 2.221, -4.318], [1.923, 5.552, -4.318], [0.0, 2.221, -4.318], [-1.923, 5.552, -4.318], [3.846, 2.221, -1.963], [1.923, 5.552, -1.963], [0.0, 2.221, -1.963], [-1.923, 5.552, -1.963], [-1.923, 3.331, -1.178], [-3.846, 6.662, -1.178], [1.923, 3.331, -1.178], [0.0, 6.662, -1.178], [-1.923, 3.331, 1.178], [-3.846, 6.662, 1.178], [1.923, 3.331, 1.178], [0.0, 6.662, 1.178], [0.0, 4.442, 1.963], [1.923, 1.11, 1.963], [3.846, 4.442, 1.963], [5.77, 1.11, 1.963], [0.0, 4.442, 4.318], [1.923, 1.11, 4.318], [3.846, 4.442, 4.318], [5.77, 1.11, 4.318], [1.923, 5.552, 5.104], [3.846, 2.221, 5.104], [-1.923, 5.552, 5.104], [0.0, 2.221, 5.104], [1.916, 5.549, 7.444], [3.84, 2.218, 7.444], [-0.04, 2.203, 7.482], [-1.963, 5.534, 7.482], [-0.02, 6.655, 8.167], [1.903, 3.324, 8.167], [5.732, 3.317, 8.324], [3.809, 6.648, 8.324], [3.861, 0.01, 10.484], [1.938, 3.341, 10.484], [0.048, 0.032, 10.721], [-1.876, 3.363, 10.721], [0.065, 4.485, 11.303], [1.988, 1.154, 11.303], [3.746, 4.398, 11.522], [5.669, 1.067, 11.522], [3.08, 6.234, 12.813], [5.004, 2.903, 12.813], [2.924, 1.687, 13.68], [1.0, 5.018, 13.68], [-0.815, 1.771, 14.128], [-2.738, 5.102, 14.128], [1.208, 2.919, 15.184], [-0.715, 6.25, 15.184], [3.276, 4.124, 16.261], [5.199, 0.792, 16.261], [-0.563, 4.115, 16.636], [1.36, 0.784, 16.636], [3.137, 6.262, 17.734], [5.06, 2.931, 17.734], [1.104, 5.071, 18.843], [3.027, 1.74, 18.843], [-0.842, 1.741, 19.184], [-2.766, 5.072, 19.184], [1.223, 2.918, 20.274], [-0.7, 6.249, 20.274], [3.262, 4.112, 21.392], [5.186, 0.781, 21.392], [-0.589, 4.093, 21.71], [1.335, 0.762, 21.71], [3.13, 6.255, 22.853], [5.053, 2.924, 22.853], [1.058, 5.07, 23.902], [2.981, 1.739, 23.902], [-0.844, 1.735, 24.288], [-2.767, 5.066, 24.288]]}}], "notes_on_the_results": {"notes": ["the search could add or remove atoms at the chemical potentials given, as if from a reservoir, and the interface energy includes what that gained; had the two crystals been their only source, with pure elements left over, the same cells would give 0.58 J/m², or less if those elements reacted in turn"]}, "run_times": ["structure search with the learned potential PET-MAD (104 atoms): 298 s on 16 vCPUs (Intel Xeon).", "r²SCAN relaxation in our DFT code (104 atoms): 61 s on 16 vCPUs (Intel Xeon).", "r²SCAN single point in our DFT code (104 atoms): 369 s on 16 vCPUs (AMD EPYC)."]}